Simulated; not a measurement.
{"formula": "Ge(SeO3)2", "space_group": "P2_1/c", "property": "spin–orbit splittings at the band edges", "method": {"name": "r²SCAN with spin–orbit coupling", "program": "dft", "known_error": "In our tests on 11 semiconductors with no atom heavier than tellurium, r²SCAN's split-off energies were typically 5% under the measured ones (in Carrier and Wei, arXiv:cond-mat/0403409), while its gaps are usually too narrow, and its spin splittings have had only one test against measurement (Sakano et al., arXiv:1205.3005)."}, "notes": ["The bands, and so the gap, were made self-consistent with spin–orbit coupling, with no atom moved.", "The crystal has an inversion, which with time reversal keeps every level twofold, so no band's spins are split.", "Coordinates of k are in the reciprocal axes of the conventional cell.", "The remaining notes are on the crystal's structure and ground state.", "The gap in r²SCAN is typically 20 to 30% too narrow, by our tests."], "values": {"r²SCAN_gap_without_the_coupling_eV": 4.74, "r²SCAN_gap_with_the_coupling_eV": 4.73, "valence_top_at": "near k = (0, 0.27, 0)", "conduction_bottom_at": "Γ", "valence_spin_splitting_meV": 0, "valence_spin_splitting_coefficient_α_eV_Å": 0, "conduction_spin_splitting_meV": 0, "conduction_spin_splitting_coefficient_α_eV_Å": 0}, "measured": ["Measured: band gap 5.27 eV (powder, optical diffuse reflectance)."], "structure": {"cell": {"a": 5.067, "b": 6.88, "c": 8.831, "beta": 124.12}, "sites": [["Ge", "2a", 0, 0, 0], ["Se", "4e", 0.3103, 0.1727, 0.7964], ["O", "4e", 0.1951, 0.0891, 0.242], ["O", "4e", 0.2883, 0.7127, 0.5873], ["O", "4e", 0.284, 0.1605, 0.9829]], "relaxed_in": "r²SCAN", "starting_structure": "a calculated one from the Materials Project"}, "ground_state": {"method": "r²SCAN", "program": "dft", "energy_above_hull_meV_per_atom": 0, "magnetic_order": "none"}, "notes_on_the_results": {"notes": ["Without the coupling, neither edge is a threefold level that lies clear of the other bands, so no split-off energy is given."]}, "run_times": {"this_property": ["r²SCAN+SOC single point with band energies (18 atoms, 40 k-points, with a search for the band edges): 3.5 min on 16 vCPUs (AMD EPYC)."]}}